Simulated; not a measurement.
{"formula": "CsBaPuBr6", "space_group": "P-31c", "property": "magnetic ground state among collinear orders", "method": {"name": "r²SCAN+U (U = 1 eV on Pu)", "program": "dft", "known_error": "Our tests don't give its error for the magnetic order of a compound of Np or Pu, and it can choose the wrong order, or give one to a crystal that really has none."}, "notes": ["The moments are spins alone, and a site's is that within a sphere whose radius is about 0.4 of its atom's shortest bond.", "The values with spin–orbit coupling rest on a further run, with no atom moved and the spins started along c. All the others leave it out. A small change in an actinide's spin doesn't show that the coupling matters little.", "The moments on plutonium are the spins alone, without the orbital moment, which opposes the spin and is usually as large or larger. The real moments on plutonium, and their order, may be quite different, or they may vanish. With five 5f electrons plutonium's real moment is about 1 μB at most, and with six it is zero, so a larger spin here doesn't mean a larger real moment.", "With spin–orbit coupling a gap in r²SCAN+U is usually too narrow, so it needn't be nearer the real one than the gap without."], "caution": "Some of these results are doubtful; see the notes after them.", "structure": {"cell": {"a": 8.125, "c": 14.764}, "sites": [["Cs", "2b", 0, 0, 0], ["Ba", "2c", "1/3", "2/3", 0.25], ["Pu", "2d", "2/3", "1/3", 0.25], ["Br", "12i", 0.0305, 0.3881, 0.6372]], "relaxed_in": "r²SCAN+U (U = 1 eV on Pu)", "starting_structure": "a calculated one from the Alexandria database"}, "values": {"magnetic_order": "ferromagnetic", "kind_of_order_is_decided_in_this_method": false, "net_moment_μB_per_formula_unit": 5.0, "magnetisation_T": 0.14, "site_moments_μB": {"Pu": 4.81}, "with_spin_orbit": {"sizes_of_spin_moments_μB": {"Pu": 4.65}, "net_spin_moment_μB_per_formula_unit": 4.86}, "without_it_on_the_same_k_points": {"sizes_of_spin_moments_μB": {"Pu": 4.81}, "net_spin_moment_μB_per_formula_unit": 5.0}}, "ground_state": {"method": "r²SCAN+U", "program": "dft", "energy_above_hull_meV_per_atom": 50}, "notes_on_the_results": {"notes": ["The magnetic order is undecided, since the lowest states are too close to rank with confidence. One of them has opposed spins and no net moment, and the values are for another. The spins lie 8.1 Å or more apart and hardly couple, so they would be paramagnetic at all but the lowest temperatures.", "This is the lowest state found from nine collinear starts. With the full k-points, and relaxed only where that promised a gain, the best other state, in which the share of Pu–Pu pairs that are opposed is none at 8.11 Å and all at 8.73 Å, lies within 0.1 meV per Pu of it.", "An order of the f orbitals strains the crystal by up to 0.3% and shifts atoms by up to 0.03 Å, which is averaged out in the structure that is given.", "The electrons with a U may settle in several states, and this is the lowest that a search found in this cell. The orbitals with a U have less symmetry than the starting structure, and the atoms were free to follow. A run that starts from free atoms' orbitals, with high parallel spins, ends instead in a metal. That lies 57 meV per atom above the lowest state that a search of the orbitals finds, with both on a starting guess that a learned potential had relaxed and DFT hadn't."]}}